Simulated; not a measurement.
{"material": "amorphous SiO₂/largely crystalline HfO₂ with an oxide layer of 50% In and 50% Mo", "family": "dipole layers between amorphous silica and largely crystalline hafnia", "design": {"dopant": "Mo", "codopant": "In", "share": 50}, "added_cations_1e14_per_cm2": {"In": 3.63, "Mo": 3.63}, "method": "Learned potentials made this structure. NEP89 quenched the two films, and PET-MAD relaxed them, and then, with every mass set to 25 u, melted the middle of the stack at 5000 K, held it at 3200 K for 4.5 ps, cooled it to 1400 K in 9 ps and then to 100 K, and relaxed it. r²SCAN at 500 eV (PAW, Γ point, dipole correction) then relaxed it for up to 12 steps, towards 0.12 eV/Å. Atoms tagged 0 stayed where the potentials put them, and those tagged 2 moved as one body. The undoped stacks' and crystalline oxides' values were calculated beforehand in the DFT code, with the same PAW files. A threshold shift is the vacuum step of a blank, which is the same stack with a layer of HfO₂, less this stack's.", "check_against_measurements": "This method missed its check: for six elements, differences between mean shifts were 0.32 V off, where 0.25 was allowed and predicting no change gives 0.44. That supports a large change's direction, and not its size. The other quantities are unchecked. No measured shift was compared for In. No measured shift was compared for Mo.", "limits": "There is no silicon channel, gate metal or fixed charge, and the layer was put at the interface by hand. The potentials have no explicit long-range electrostatics. PET-MAD's energies favour large dipoles more than r²SCAN's do, so it probably exaggerates differences between layers. The slab's free faces can set its gap. The melt's height is fixed by an assumed volume for each oxide, which the added thickness mostly repeats.", "note": "This is one small glass. Its step scatters from glass to glass by 0.6 to 1.2 V, depending on the layer, so only the mean of many is a prediction. A state's shares are as the DFT code divides it among the atoms, and another division would give other shares.", "zero_of_the_shifts": "The blank only adds HfO₂ to HfO₂, which should shift nothing, yet its vacuum step lies 0.26 ± 0.05 V from that of the stack with no layer, for an unknown cause. So the zero of these shifts is unsure by about that much, and those from the blank were mostly more negative than the measured ones. This layer's mean shift is negative from the blank and positive from the stack with no layer, so the calculation doesn't show which way it moves a threshold.", "threshold_shift_of_all_cells_V": {"mean": -0.236, "standard_error": 0.079, "cells": 126, "mean_from_the_stack_with_no_layer": 0.022}, "r2SCAN": {"vacuum_step_hafnia_less_silica_eV": -1.487, "slab_gap_eV": 2.359, "highest_filled_state_shares": {"O": 0.96, "Si": 0.01, "Hf": 0.0, "Mo": 0.01, "In": 0.01}, "lowest_empty_state_shares": {"O": 0.4, "Si": 0.0, "Hf": 0.04, "Mo": 0.56, "In": 0.0}, "threshold_shift_V": 0.118, "largest_force_left_eV_per_angstrom": 0.082, "dopants": {"In": {"effective_coordination_number": 4.4, "oxygen_bond_angstrom": 2.084, "share_of_its_oxygens_on_Si": 0.28, "share_of_its_oxygens_on_Hf": 0.56}, "Mo": {"effective_coordination_number": 4.09, "oxygen_bond_angstrom": 1.796, "share_of_its_oxygens_on_Si": 0.06, "share_of_its_oxygens_on_Hf": 0.53}}, "Si_O_Si_bridges": 44, "oxygens_on_one_Si": 8, "O_O_bonds": 0}, "structure_from_the_learned_potentials": {"cell_angstrom": [10.5, 10.5, 30.0], "elements": "O O Si O O O O Si Si O O Si O O O Si O O Si Si Si O O Si O O O Si O O Si Si O O O O O Si Si O O O Si Si O O Si O O Si O O O O O O O O O Si O Si Si O O O O Si Si O O Si Hf O O O Hf Hf O O O Hf O Hf O Hf Hf O O Hf Hf O O O O Hf O O O O Hf Hf O Hf Hf O O O O O O O O O Hf Hf Hf Hf O O O O O Hf O O Hf O O O O Hf O O O Hf Hf O O O Hf O O O O O Mo O Mo Mo O O O In O O In In O O Mo O In O O O O O O O", "tags": "10001011101011000110110111110011001110110101000100010101111001010000100011221212111121222222212221121212211211221112122212211111111212221122122111111111111111111111111111", "positions_angstrom": [[9.824, 2.642, 10.545], [0.514, 7.755, 8.045], [7.578, 5.099, 6.083], [5.448, 2.96, 7.437], [8.801, 9.954, 13.265], [6.96, 9.418, 5.866], [10.126, 5.481, 12.541], [8.293, 2.825, 10.997], [2.585, 0.575, 9.417], [1.35, 4.02, 5.499], [3.982, 2.431, 11.874], [0.034, 3.964, 6.483], [1.272, 1.488, 9.396], [4.325, 0.077, 13.115], [3.249, 5.728, 5.729], [6.077, 6.374, 8.337], [7.47, 6.648, 5.509], [10.071, 6.193, 9.975], [10.309, 1.202, 9.998], [3.808, 7.034, 6.493], [4.191, 3.912, 11.292], [5.533, 4.575, 11.905], [5.039, 7.69, 5.664], [8.598, 9.598, 14.836], [8.349, 3.399, 12.534], [7.206, 9.246, 10.227], [7.583, 1.425, 10.623], [6.736, 5.137, 10.996], [6.71, 7.757, 7.77], [0.316, 5.029, 7.675], [6.755, 0.237, 9.852], [4.168, 0.82, 11.718], [4.504, 6.445, 7.867], [2.979, 3.756, 7.57], [9.573, 0.108, 15.64], [2.846, 0.22, 10.974], [7.507, 3.988, 10.174], [4.164, 3.02, 8.394], [10.446, 6.693, 11.497], [4.809, 9.314, 16.222], [4.05, 3.232, 5.246], [2.093, 6.159, 9.293], [5.555, 2.891, 5.831], [8.658, 4.955, 12.97], [9.461, 0.794, 8.677], [3.743, 1.508, 8.803], [9.966, 0.881, 7.147], [5.327, 0.345, 10.675], [0.534, 10.145, 6.835], [2.902, 4.169, 5.979], [2.411, 9.718, 8.574], [6.26, 6.305, 9.949], [6.595, 4.036, 5.319], [7.68, 5.9, 12.045], [0.008, 2.388, 6.871], [5.656, 7.382, 18.962], [9.685, 8.066, 11.804], [3.0, 4.962, 11.456], [3.963, 7.463, 10.854], [0.559, 6.25, 8.685], [9.084, 4.483, 5.917], [10.085, 9.534, 12.371], [1.488, 8.949, 7.489], [4.551, 3.839, 9.706], [8.576, 0.774, 6.337], [6.12, 1.372, 5.656], [6.996, 5.216, 7.618], [7.029, 0.372, 6.592], [2.735, 6.444, 10.781], [2.605, 8.134, 6.603], [6.599, 0.377, 8.216], [6.583, 7.89, 6.146], [1.718, 2.24, 19.425], [5.38, 1.848, 20.579], [6.421, 5.549, 24.746], [1.502, 0.301, 22.94], [6.671, 1.844, 18.903], [2.613, 9.048, 23.222], [3.094, 3.796, 19.326], [9.278, 3.799, 22.741], [6.087, 3.815, 19.32], [9.34, 3.634, 20.586], [5.354, 9.064, 20.885], [4.111, 0.214, 20.568], [3.978, 2.051, 24.71], [8.368, 6.404, 16.024], [0.026, 0.298, 24.327], [4.032, 0.302, 22.746], [9.227, 2.05, 24.701], [2.616, 2.051, 23.231], [7.863, 5.548, 23.218], [9.226, 5.554, 24.697], [6.422, 9.044, 24.746], [8.285, 7.822, 18.834], [1.17, 2.049, 24.754], [5.277, 0.295, 24.331], [4.029, 3.798, 22.747], [8.608, 2.77, 16.017], [8.045, 2.151, 21.071], [6.748, 3.796, 22.939], [1.935, 5.563, 19.223], [5.276, 7.296, 24.324], [8.576, 3.088, 18.665], [5.276, 3.797, 24.332], [7.864, 2.048, 23.224], [8.556, 5.509, 20.925], [5.267, 5.594, 20.573], [1.499, 3.799, 22.94], [2.763, 5.674, 21.102], [2.988, 7.359, 19.038], [9.276, 7.298, 22.735], [6.749, 0.297, 22.936], [0.176, 1.969, 20.669], [6.303, 8.25, 13.196], [0.757, 0.306, 16.533], [0.024, 3.799, 24.329], [4.24, 7.36, 20.653], [2.613, 5.55, 23.224], [1.168, 5.551, 24.748], [9.28, 0.302, 22.739], [0.49, 4.086, 19.353], [4.027, 7.296, 22.74], [6.421, 2.045, 24.75], [1.56, 8.825, 19.347], [2.921, 2.019, 21.119], [7.958, 0.255, 19.007], [6.809, 9.085, 19.395], [7.03, 9.732, 15.211], [3.352, 3.991, 14.816], [9.783, 5.098, 16.921], [7.42, 5.554, 17.694], [0.024, 7.298, 24.321], [2.825, 9.019, 21.077], [1.495, 7.299, 22.929], [3.979, 9.046, 24.696], [7.863, 9.047, 23.216], [4.477, 3.661, 20.73], [0.851, 9.21, 17.563], [6.747, 7.298, 22.929], [1.17, 9.045, 24.746], [9.272, 7.424, 20.479], [9.228, 9.049, 24.692], [3.977, 5.551, 24.702], [2.086, 5.247, 17.152], [8.369, 5.205, 14.515], [2.508, 0.304, 19.162], [5.634, 8.373, 14.893], [9.042, 8.068, 15.284], [9.676, 3.329, 17.15], [5.907, 5.541, 18.573], [3.974, 7.914, 14.276], [6.409, 6.996, 15.733], [1.514, 7.054, 11.653], [9.304, 0.375, 20.625], [0.859, 9.535, 13.343], [0.764, 3.18, 15.763], [2.749, 9.538, 13.914], [5.763, 8.278, 11.242], [5.91, 1.986, 17.154], [7.97, 8.995, 21.101], [2.422, 3.762, 16.204], [0.499, 6.92, 19.569], [4.371, 0.711, 16.816], [0.002, 9.204, 20.501], [0.317, 1.789, 17.855], [2.964, 2.364, 17.244], [5.305, 0.032, 18.818], [4.674, 5.252, 17.465], [2.529, 0.255, 15.624], [10.275, 0.055, 11.117]]}, "structure_after_r2SCAN": {"cell_angstrom": [10.5, 10.5, 30.0], "elements": "O O Si O O O O Si Si O O Si O O O Si O O Si Si Si O O Si O O O Si O O Si Si O O O O O Si Si O O O Si Si O O Si O O Si O O O O O O O O O Si O Si Si O O O O Si Si O O Si Hf O O O Hf Hf O O O Hf O Hf O Hf Hf O O Hf Hf O O O O Hf O O O O Hf Hf O Hf Hf O O O O O O O O O Hf Hf Hf Hf O O O O O Hf O O Hf O O O O Hf O O O Hf Hf O O O Hf O O O O O Mo O Mo Mo O O O In O O In In O O Mo O In O O O O O O O", "tags": "10001011101011000110110111110011001110110101000100010101111001010000100011221212111121222222212221121212211211221112122212211111111212221122122111111111111111111111111111", "positions_angstrom": [[9.791, 2.643, 10.554], [0.514, 7.755, 8.045], [7.578, 5.099, 6.083], [5.448, 2.96, 7.437], [8.612, 9.87, 13.214], [6.96, 9.418, 5.866], [10.083, 5.508, 12.579], [8.264, 2.863, 11.001], [2.58, 0.575, 9.422], [1.35, 4.02, 5.499], [4.015, 2.426, 11.832], [0.034, 3.964, 6.483], [1.26, 1.478, 9.438], [4.198, 0.15, 13.2], [3.249, 5.728, 5.729], [6.077, 6.374, 8.337], [7.47, 6.648, 5.509], [10.072, 6.165, 9.975], [10.282, 1.205, 10.011], [3.808, 7.034, 6.493], [4.201, 3.921, 11.275], [5.538, 4.58, 11.895], [5.039, 7.69, 5.664], [8.376, 9.629, 14.805], [8.313, 3.443, 12.538], [7.248, 9.266, 10.215], [7.496, 1.493, 10.613], [6.73, 5.176, 10.997], [6.71, 7.757, 7.77], [0.316, 5.029, 7.675], [6.753, 0.245, 9.856], [4.151, 0.809, 11.751], [4.504, 6.445, 7.867], [2.979, 3.756, 7.57], [9.336, 0.203, 15.554], [2.845, 0.215, 10.977], [7.528, 4.05, 10.169], [4.164, 3.02, 8.394], [10.422, 6.683, 11.495], [4.589, 9.474, 16.148], [4.05, 3.232, 5.246], [2.085, 6.147, 9.288], [5.555, 2.891, 5.831], [8.603, 5.002, 12.993], [9.461, 0.794, 8.677], [3.743, 1.508, 8.803], [9.966, 0.881, 7.147], [5.323, 0.249, 10.738], [0.534, 10.145, 6.835], [2.902, 4.169, 5.979], [2.411, 9.718, 8.574], [6.243, 6.331, 9.946], [6.595, 4.036, 5.319], [7.652, 5.953, 12.048], [0.008, 2.388, 6.871], [4.995, 7.528, 19.028], [9.634, 8.05, 11.744], [3.003, 4.961, 11.453], [3.933, 7.468, 10.796], [0.559, 6.25, 8.685], [9.084, 4.483, 5.917], [9.933, 9.518, 12.35], [1.488, 8.949, 7.489], [4.56, 3.855, 9.692], [8.576, 0.774, 6.337], [6.12, 1.372, 5.656], [6.996, 5.216, 7.618], [7.029, 0.372, 6.592], [2.717, 6.439, 10.775], [2.605, 8.134, 6.603], [6.599, 0.377, 8.216], [6.583, 7.89, 6.146], [1.058, 2.38, 19.553], [4.691, 2.009, 20.644], [5.751, 5.689, 24.825], [0.832, 0.441, 23.019], [6.015, 2.017, 19.022], [1.943, 9.188, 23.301], [2.463, 3.922, 19.369], [8.609, 3.939, 22.821], [5.478, 3.997, 19.433], [8.675, 3.78, 20.674], [4.689, 9.214, 20.955], [3.439, 0.363, 20.653], [3.309, 2.191, 24.79], [7.972, 6.459, 16.026], [-0.643, 0.437, 24.406], [3.362, 0.442, 22.825], [8.558, 2.19, 24.781], [1.946, 2.19, 23.31], [7.193, 5.688, 23.298], [8.556, 5.693, 24.777], [5.753, 9.184, 24.826], [7.623, 7.959, 18.928], [0.5, 2.189, 24.833], [4.608, 0.435, 24.41], [3.36, 3.938, 22.826], [7.948, 2.79, 16.084], [7.369, 2.298, 21.15], [6.078, 3.936, 23.018], [1.291, 5.689, 19.264], [4.606, 7.436, 24.404], [7.908, 3.207, 18.752], [4.607, 3.937, 24.411], [7.195, 2.188, 23.303], [7.892, 5.65, 21.001], [4.65, 5.764, 20.669], [0.829, 3.939, 23.02], [2.123, 5.778, 21.156], [2.337, 7.481, 19.105], [8.607, 7.437, 22.814], [6.079, 0.437, 23.016], [-0.5, 2.105, 20.778], [6.096, 8.296, 13.134], [0.415, 0.533, 16.578], [-0.646, 3.938, 24.409], [3.586, 7.496, 20.724], [1.943, 5.69, 23.304], [0.499, 5.691, 24.827], [8.611, 0.442, 22.819], [-0.149, 4.224, 19.503], [3.357, 7.436, 22.82], [5.752, 2.185, 24.83], [0.909, 8.955, 19.419], [2.256, 2.187, 21.216], [7.274, 0.408, 19.104], [6.151, 9.226, 19.47], [6.807, 9.835, 15.117], [2.788, 3.888, 14.963], [9.221, 5.089, 17.048], [6.838, 5.718, 17.692], [-0.646, 7.438, 24.401], [2.158, 9.137, 21.154], [0.826, 7.439, 23.009], [3.309, 9.186, 24.776], [7.193, 9.187, 23.296], [3.818, 3.857, 20.802], [0.387, 9.421, 17.591], [6.077, 7.438, 23.008], [0.501, 9.185, 24.826], [8.622, 7.561, 20.552], [8.558, 9.189, 24.771], [3.308, 5.691, 24.781], [1.472, 5.257, 17.203], [8.238, 5.274, 14.521], [1.815, 0.442, 19.329], [5.39, 8.51, 14.8], [8.751, 8.116, 15.37], [9.01, 3.323, 17.241], [5.357, 5.71, 18.638], [3.729, 8.028, 14.221], [6.083, 7.08, 15.623], [1.49, 7.035, 11.65], [8.642, 0.514, 20.704], [0.67, 9.548, 13.353], [0.141, 3.142, 15.812], [2.538, 9.664, 13.934], [5.722, 8.322, 11.158], [5.286, 2.197, 17.259], [7.305, 9.127, 21.183], [1.776, 3.74, 16.302], [-0.156, 7.052, 19.618], [3.92, 0.783, 16.834], [-0.669, 9.342, 20.543], [-0.37, 1.872, 17.976], [2.215, 2.314, 17.373], [4.622, 0.171, 18.876], [4.114, 5.407, 17.55], [2.188, 0.337, 15.638], [10.166, 0.068, 11.126]]}, "run_times": ["melt and quench of 2 cells with the learned potential PET-MAD, 64 runs (170 atoms): 1,964 to 9,350 s each on 4 vCPUs (AMD EPYC, Intel Xeon).", "r²SCAN relaxation, 128 runs (170 atoms): 116 to 1,309 s each on 16 vCPUs (AMD EPYC, Intel Xeon).", "HSE06 single point, 4 runs (170 atoms): 805 to 995 s each on 16 vCPUs (Intel Xeon)."]}